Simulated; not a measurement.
{"series": "Ge in place of Ga at the dislocations of GaP", "what_changes": "the dislocation", "about": "These values are gathered from the members' own records, and the series may have further members that aren't given here. A pair of members is compared in the methods that have both. The methods disagree on it if two put it in opposite orders, each by more than any stated margin, and it's otherwise too close to tell if one is within that margin. Signs are counted likewise. A percentage is null where the mean size is within the margin. Agreement between methods doesn't show that they're right.", "quantities": [{"quantity": "the binding energy at the best place found, with the Fermi level at mid-gap unless a note says otherwise, in eV (positive for attraction)", "methods_and_checks": ["Plane-wave PAW DFT, on periodic arrays of dislocations 1 to 4 nm apart. r²SCAN relaxed the structures, and the other methods are single points. This kind of calculation missed its small check against measurements. In Si, r²SCAN binds neutral O 44% and neutral B 90% more strongly than measured, and neutral Au 53% more weakly, though measurements average over sites. A weaker check of sites, mostly against images of nitride alloys, passed with 9 of 10: in eight cases in GaN, AlN and diamond (four from one experiment) r²SCAN puts the solute on the observed side of the core, as its size alone would, and in GaN it picks the dislocation that gathers more Al, but not the one that gathers more Mg. Binding energies in other hosts, and the charge levels, are unchecked."], "members": [{"member": "90° Shockley partial (Ga core; double period)", "note": "Its charge is +1 at the core and +1 in the perfect crystal. Its record lists doubts.", "r²SCAN": 0.97, "HSE06": 0.99, "dielectric-dependent r²SCAN hybrid": 1.0}, {"member": "90° Shockley partial (P core; double period)", "note": "Its charge is −1 at the core and +1 in the perfect crystal. In r²SCAN the clean cell would itself take up charge at that Fermi level, so the neutral line isn't the true reference there. Its record lists other doubts."}, {"member": "30° Shockley partial (Ga core)", "note": "Its charge is +1 at the core and +1 in the perfect crystal. Its record lists doubts.", "r²SCAN": 0.86, "HSE06": 0.88, "dielectric-dependent r²SCAN hybrid": 0.89}, {"member": "30° Shockley partial (P core)", "note": "Its charge is −1 at the core and +1 in the perfect crystal. Its record lists doubts.", "HSE06": 0.2, "dielectric-dependent r²SCAN hybrid": 0.4}, {"member": "perfect 60° dislocation (Ga core)", "note": "Its charge is −1 at the core and +1 in the perfect crystal. Its record lists doubts.", "r²SCAN": 1.21, "HSE06": 1.0, "dielectric-dependent r²SCAN hybrid": 1.15}, {"member": "perfect 60° dislocation (P core)", "note": "Its charge is +1 at the core and +1 in the perfect crystal. Its record lists doubts.", "r²SCAN": 0.49, "HSE06": 0.52, "dielectric-dependent r²SCAN hybrid": 0.51}, {"member": "Lomer edge dislocation (Ga core)", "note": "Its charge is +1 at the core and +1 in the perfect crystal. Its record lists doubts.", "r²SCAN": 1.16, "HSE06": 1.2, "dielectric-dependent r²SCAN hybrid": 1.21}, {"member": "Lomer edge dislocation (P core)", "note": "Its charge is +1 at the core and +1 in the perfect crystal. Its record lists doubts.", "r²SCAN": 0.05, "HSE06": 0.07, "dielectric-dependent r²SCAN hybrid": 0.05}, {"member": "perfect screw dislocation (glide set)", "note": "Its charge is +1 at the core and +1 in the perfect crystal.", "r²SCAN": 0.44, "HSE06": 0.43, "dielectric-dependent r²SCAN hybrid": 0.45}]}]}